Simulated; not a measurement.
{"film": "amorphous In–Ga oxide (In:Ga = 1:2)", "defect": "one added H", "method": "Plane-wave PAW DFT in VASP 6.6.1, with the potentials In_d, Ga_d_GW, Zn, O and H, at 450 eV, in a periodic amorphous cell of about 72 metal atoms, made self-consistent at the one k-point (¼, ¼, ¼). Each run begins with a rough one in PBEsol, which in a charged cell gives a BRMIX warning, as it starts from neutral atoms. Every run is a single point at a structure that r²SCAN relaxed in our DFT code, in a cell that a learned potential had quenched. A defect's structure is a minimum from a search about one site. It needn't be the lowest there, nor its charge the stable one. The cell has one defect for about 100 O, and a uniform background cancels any charge. Its O are matched to the perfect film's by the least movement, which also names any vacant site, and a distance from the defect is from the nearest of that site and its H. r²SCAN and LAK are meta-GGAs, and HSE06 is a screened hybrid. A quadrupole coupling, as NMR sees it, is C_Q = eQV_zz/h, where V_zz is the largest principal value in size of the electric field gradient at the nucleus, with the atoms at rest and no spin. η is that tensor's asymmetry, from 0 to 1, and near 1 the sign of C_Q means little. Q is 2.85783 for ²H, −25.58 for ¹⁷O, 772 for ¹¹⁵In, 107 for ⁷¹Ga and 122 for ⁶⁷Zn, in mb (Pyykkö, Mol. Phys. 116, 1328, 2018), the last good to 8%. The cores are frozen, so their polarisation is left out. The atoms described are any H, any hydroxyl's O, the nearest metal to any H on metal and, where electrons are trapped, the nearby metal or pair of metals whose spheres gain most s electrons in r²SCAN. Beside an H, those must also match the metals that hold the electrons in our DFT code. If that leaves no O or no metal, the most changed one is added, which is that within 4 Å whose 1s level the defect moves most, up or down. In, Ga and Zn count as bonded to O within 2.65, 2.35 and 2.5 Å, and to H within 2.45, 2.2 and 2.25, and H to O within 1.3.", "film's_making": "The film is modelled by 8 cubic, periodic and stoichiometric cells of 180 atoms, with no surface and no hydrogen of their own. A learned potential cooled each from a melt, at 10 K/ps from 1,900 to 700 K, at no pressure. r²SCAN relaxed the cells to zero pressure, though a cube keeps a shear stress of about 1 GPa, and aged them: it put a vacancy (neutral, and +2) or a proton at each O, or a hydride beside each metal atom, relaxed, undid that and relaxed again, and kept any form that was over 0.04 eV lower with no O–O or metal–metal bond. A wider search can still find lower ones. A sputtered or ALD film isn't made so, and its structure may differ.", "known_errors": "Against PySCF's r²SCAN with all electrons in 11 small molecules, the gradients at In, Ga and Zn were on average 10 to 12% too small with the usual potentials, and 2 to 4% with semicore ones, which free the next s and p shells. With either they were about 4% too small at O, and 3% too large at H. In four cells of amorphous InGaZnO₄, semicore potentials raised In's by 10%, Ga's by 9% and Zn's by 4%. No value here is corrected for that. In five defects' cells with the usual potentials, a cutoff of 600 eV or four k-points moved an element's in r²SCAN by under 1% on average. No larger cell was tried, and no second code has repeated a film.", "lab_check": "Against seven measured couplings of Zn, Ga and O in crystalline oxides and hydroxides, r²SCAN's median miss was 20%, which misses our bar of 15%, LAK's 20% and HSE06's 18%. r²SCAN's were 20 to 26% too small at three Ga, 43% at the one Zn, and up to 17% too large at three O. With semicore potentials, which we tried afterwards, its median miss was 18%. We found none at In or H, or in a film.", "series": "Quadrupole couplings: added H atoms in amorphous In–Ga oxide (In:Ga = 1:2)", "cell": {"name": "cell 4, site 116", "atoms_with_no_defect": "In24 Ga48 O108", "side_Å": 13.1, "film's_density_g/cm³": 5.82}, "charge": "−1", "hydrogen_is": "a hydroxyl", "atoms_within_4_Å_of_the_defect_or_described_below,_by_their_numbers_in_this_cell,_xyz_in_Å": "H 180: 0.00 0.00 0.00; O 95: 0.15 -0.69 -0.70; O 137: -0.72 1.26 0.97; Ga 31: 0.81 0.56 -2.09; Ga 60: 1.51 -1.93 0.00; O 122: 1.96 1.30 -0.76; Ga 24: -1.92 -0.01 1.59; Ga 69: -1.39 2.16 -0.64; O 116: -2.37 0.70 -1.09; O 128: -0.01 2.24 -1.91; In 18: -1.88 -1.80 -1.40; O 79: -2.52 -1.48 0.54; O 151: 2.47 -1.28 1.40; O 113: -1.10 -1.34 2.66; O 165: 0.60 -3.17 0.95; In 20: 0.34 2.63 2.24; O 171: -0.64 0.26 -3.54; O 112: 2.33 -2.44 -1.49; O 121: -0.44 -2.49 -2.76; Ga 65: 1.60 3.21 -1.25; In 9: -1.41 -3.29 1.55; O 133: 2.08 0.21 -3.38; O 178: 1.00 3.81 0.61; In 19: 1.43 -2.38 2.99; In 6: 0.88 -2.20 5.71", "about_this_form": ["A wider search in r²SCAN has since found a lower form at this site and charge.", "Its H is bonded as at charge +1, and metals nearby trap the two further electrons. Except in Ga-rich films with no In, such forms nearly always lie over their site's form at +1 in HSE06, even with the Fermi level at the conduction edge.", "The film doesn't go back once this defect is undone, so its changes include a lasting rearrangement."], "nuclei": [{"nucleus": "²H of atom 180", "is": "a hydroxyl's H", "neighbours_(and_how_many_O_each_metal_has)": "nearest O at 0.998 and 1.75 Å; its O has Ga at 1.97 Å (4 O), Ga at 1.98 Å (5 O), In at 2.42 Å (6 O)", "C_Q_MHz": {"r²SCAN": 0.198, "LAK": 0.196, "HSE06": 0.199}, "η": {"r²SCAN": 0.08, "LAK": 0.08, "HSE06": 0.08}}, {"nucleus": "¹⁷O of atom 95", "is": "a hydroxyl's O", "neighbours_(and_how_many_O_each_metal_has)": "Ga at 1.97 Å (4 O), Ga at 1.98 Å (5 O), In at 2.42 Å (6 O); H at 0.998 Å", "from_the_defect_Å": 1.0, "in_the_perfect_film": "Ga at 1.91 Å (5 O), Ga at 1.95 Å (4 O), In at 2.29 Å (5 O), In at 2.48 Å (6 O)", "moved_from_there_Å": 0.31, "in_the_perfect_film_in_r²SCAN": {"C_Q_MHz": 3.33, "η": 0.52}, "C_Q_MHz": {"r²SCAN": -4.02, "LAK": -4.33, "HSE06": -4.02}, "η": {"r²SCAN": 0.89, "LAK": 0.8, "HSE06": 0.89}}, {"nucleus": "¹¹⁵In of atom 19", "is": "a metal with a share of the trapped electrons", "neighbours": "O at 2.18, 2.20, 2.35 and 2.49 Å; nearest metal In at 2.78 Å", "from_the_defect_Å": 4.08, "in_the_perfect_film": "O at 2.08, 2.10, 2.12, 2.28, 2.28 and 2.48 Å; nearest metal Ga at 2.87 Å", "moved_from_there_Å": 2.98, "s_electrons_gained_in_r²SCAN": 0.16, "in_the_perfect_film_in_r²SCAN": {"C_Q_MHz": 204, "η": 0.89}, "C_Q_MHz": {"r²SCAN": -346, "LAK": -357, "HSE06": -368}, "η": {"r²SCAN": 0.38, "LAK": 0.37, "HSE06": 0.37}}, {"nucleus": "¹¹⁵In of atom 6", "is": "a metal with a share of the trapped electrons", "neighbours": "O at 2.12, 2.14, 2.20 and 2.27 Å; nearest metal In at 2.78 Å", "from_the_defect_Å": 6.19, "in_the_perfect_film": "O at 2.05, 2.11, 2.15, 2.20 and 2.22 Å; nearest metal Ga at 3.04 Å", "moved_from_there_Å": 0.44, "s_electrons_gained_in_r²SCAN": 0.14, "in_the_perfect_film_in_r²SCAN": {"C_Q_MHz": -195, "η": 0.57}, "C_Q_MHz": {"r²SCAN": -259, "LAK": -273, "HSE06": -277}, "η": {"r²SCAN": 0.64, "LAK": 0.59, "HSE06": 0.61}}], "other_atoms_within_4_Å": {"columns": "the atom (and its neighbours), its distance from the defect in Å, C_Q in MHz in the perfect film in r²SCAN, the same here in r²SCAN, LAK and HSE06, and η here in r²SCAN", "rows": ["O 137 (InGa2, was In2Ga2) 1.75 3.10 4.00 3.70 4.21 0.70", "Ga 31 (5 O) 2.31 9.8 16.1 16.1 16.5 0.83", "Ga 60 (4 O) 2.45 23.2 24.4 24.8 25.6 0.93", "O 122 (InGa2, was In2Ga2) 2.47 2.76 4.12 3.86 4.29 0.78", "Ga 24 (4 O, was 5 O) 2.49 16.9 21.2 21.3 21.9 0.22", "Ga 69 (4 O) 2.65 18.7 -24.6 -24.7 -25.7 0.95", "O 116 (In2Ga, was InGa2) 2.71 4.87 5.10 4.73 5.30 0.63", "O 128 (Ga3) 2.95 3.90 3.44 3.32 3.53 0.83", "In 18 (6 O, was 5 O) 2.96 -252 -309 -308 -326 0.51", "O 79 (In3Ga) 2.97 -2.94 2.59 2.47 2.67 0.64", "O 151 (In2Ga) 3.12 6.12 3.98 3.65 4.19 0.54", "O 113 (In2Ga, was In3Ga) 3.18 3.65 3.68 3.56 3.82 0.42", "O 165 (In2Ga) 3.37 4.30 -2.38 -2.13 -2.55 0.47", "In 20 (5 O, was 6 O) 3.47 296 -120 -117 -127 0.63", "O 171 (Ga3) 3.61 3.66 4.61 4.41 4.73 0.81", "O 112 (In2Ga) 3.69 4.86 5.13 4.66 5.41 0.25", "O 121 (In2Ga) 3.74 4.20 5.67 5.31 5.90 0.43", "Ga 65 (6 O) 3.80 -6.3 -11.0 -11.0 -11.4 0.45", "In 9 (6 O) 3.89 97 -212 -211 -223 0.63", "O 133 (Ga3) 3.97 3.59 4.37 4.05 4.57 0.55", "O 178 (In2Ga2) 3.99 -2.10 -1.27 -1.16 1.35 0.95"]}, "run_times": ["r²SCAN ground state, with core levels and field gradients, in VASP, 2 runs (180 to 181 atoms): 738 to 980 s each on 16 vCPUs (AMD EPYC).", "LAK ground state, with core levels and field gradients, in VASP (181 atoms): 784 s on 16 vCPUs (Intel Xeon).", "HSE06 ground state, with core levels and field gradients, in VASP (181 atoms): 3,857 s on 16 vCPUs (AMD EPYC)."]}